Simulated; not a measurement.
{"formula": "Bi2Ti4O11", "space_group": "C2/c", "property": "point defect", "of": {"defect": "F on O's site", "site": ["O", "8f", 0.1839, 0.259, 0.7228]}, "method": {"name": "r²SCAN supercell at one k-point, searched from several starting structures in PBEsol, corrected for its size, and set against HSE06's band edges", "program": "VASP 6.6.1, with our DFT code for the band edges and the permittivity, and pydefect 0.10.1 for the correction"}, "notes": ["Only the nearest neighbours are listed, so longer bonds may be left out. In such a compound of Bi and Ti, HSE06's gap may be too wide as well as too narrow, and the levels' depths err with it. The edges' error also passes into the formation energies of charged states, and of those with a shallow or localised carrier."], "caution": "Some of these results are doubtful; see the notes after them.", "structure": {"cell": {"a": 14.673, "b": 3.805, "c": 15, "beta": 93.01}, "sites": [["Bi", "8f", 0.1788, 0.1717, 0.3197], ["Ti", "8f", 0.0522, 0.2508, 0.6403], ["Ti", "8f", 0.1464, 0.26, 0.0171], ["O", "4e", 0, 0.7718, 0.25], ["O", "8f", 0.054, 0.2496, 0.9254], ["O", "8f", 0.0786, 0.2519, 0.1285], ["O", "8f", 0.1376, 0.2469, 0.5345], ["O", "8f", 0.1839, 0.259, 0.7228], ["O", "8f", 0.2308, 0.2335, 0.9171]], "relaxed_in": "r²SCAN", "starting_structure": "a measured one from the Crystallography Open Database"}, "values": {"host_band_gap_eV": 3.6, "stable_charges": [1, 0], "further_charges_may_be_stable": true, "transition_levels": [{"charges": "+1/0", "above_valence_band_eV": 3.54, "below_conduction_band_eV": 0.06, "kind": "electron localised at the defect"}], "formation_energy_with_fermi_level_at_valence_band_top_eV": {"+1": -2.25, "0": 1.29}, "formation_energy_with_fermi_level_in_mid_gap_eV": -0.45, "growth_for_these_energies": {"favours_the_defect": "most", "chemical_potentials_from_elements_at_0_K_eV": {"F": -3.55, "O": -2.29}, "in_equilibrium_with": ["elemental Bi", "solid TiO₂ from the Materials Project", "solid Bi₇O₅F₁₁ from the Materials Project"]}, "unpaired_electrons": {"+1": 0, "0": 1}}, "ground_state": {"method": "r²SCAN", "program": "our DFT code", "energy_above_hull_meV_per_atom": 0, "magnetic_order": "none"}, "notes_on_the_results": {"notes": ["Charges from +1 to −1 were calculated, in a supercell of 102 atoms whose images lie 9.3 Å apart. There, at one mean-value k-point, away from Γ, VASP relaxed twelve defect structures with PBEsol, and then, with r²SCAN, the best at each charge that the defect held. A relaxation stops, often at its first step in the second functional, once it is predicted to gain under 4 meV more in the first or 8 meV in the second, and that gain is counted. One that runs out of steps may have up to 50 meV left. The size correction (after Kumagai and Oba) uses a static permittivity of 28 to 72 by axis. Of three sites it is on the one that is lowest at a charge of +1, by 0.01 and 0.06 eV in PBEsol. Its other charges were started only there, and on another site its levels may differ. Of the six sites that O has, only three were calculated.", "Aligned by the mean electrostatic potential, HSE06's valence-band top lies 0.57 eV below r²SCAN's, and its conduction-band bottom 0.48 eV above r²SCAN's, whose gap is 2.54 eV with the supercell's settings. These values leave out spin–orbit coupling, which hardly changes the ground state's gap. Unless it is said below, a deep level stays put while those edges move, so its depth changes by that edge's shift.", "At the level (+1/0) the electron is localised on a pair of Ti that were 3.02 Å apart. Its energy is taken from the orbital that it fills, in the distorted cell with that orbital empty, since r²SCAN would spread it out, and moves with the conduction-band bottom from r²SCAN to HSE06. It isn't known whether the defect can turn negative, since no starting structure put a second electron into the first one's distortion.", "At a charge of +1, it has 1 Ti at 2.33 Å, 3 Bi at 2.34 to 2.71 Å and 6 O at 2.76 to 2.82 Å, where O had 3 Bi at 2.16 to 2.61 Å, 1 Ti at 2.24 Å and 6 O at 2.75 to 2.87 Å. At a charge of 0 the defect has the localised electron. It is shared by two Ti, which close from 3.02 to 2.88 Å and hold 34% and 27% of its orbital.", "At a charge of −1 the extra electrons spread widely from each of the search's usual starting structures that settled in PBEsol, whose conduction band lies too low. So four distorted starting structures were relaxed again at a k-point where that band lies 0.05 eV higher. None gave a settled structure with those electrons localised in the gap. A DX centre isn't ruled out.", "These further numbers aren't settled. The distortion that traps the electron costs 0.63 eV, so that its light would peak at 2.91 eV.", "F₂ and O₂ are taken as no richer than at 1000 K and 1 bar, and all else is at 0 K. With the Fermi level less than 2.25 eV above the valence-band top its energy is below zero, so it would form until it had pushed the Fermi level back.", "The remaining notes are on the crystal's structure and ground state.", "Without spin–orbit coupling, a wide gap in r²SCAN of an oxide of Bi is typically within about 10% of the measured edge of absorption."], "on_the_method": {"known_error": "Twenty donors' levels were 0.15 eV from measured ones on average, but the seven deeper than 0.1 eV were 0.4 off and the worst 1.4; formation energies were 0.5 eV off for Schottky and Frenkel pairs, nearly all in halides, and a like calculation of neutral oxygen vacancies was 0.8 eV off."}}, "run_times": {"this_property": ["Our DFT code, r²SCAN single point (34 atoms, 24 k-points): 19 s on 4 vCPUs (AMD EPYC).", "Our DFT code, HSE06 single point with band energies (34 atoms, 24 k-points, bands at 3 k-points): 5.1 min on 16 vCPUs (AMD EPYC).", "Our DFT code, r²SCAN single point with band energies (34 atoms, 54 k-points, bands at 4 k-points): 12 s on 16 vCPUs (AMD EPYC).", "Our DFT code, r²SCAN DFPT Γ-point phonons, permittivity and Born charges with their ground state (34 atoms, 48 k-points, further k-points of its own for the field's response): 2.9 min on 16 vCPUs (AMD EPYC).", "Our DFT code, r²SCAN DFPT Γ-point phonons with their ground state (34 atoms, 150 k-points): 6.1 min on 16 vCPUs (AMD EPYC).", "pydefect, finite-size charge corrections, 14 runs: 2 to 4 s each on 4 vCPUs, summing to 33 s.", "Its runs, timed or not, include those on the perfect crystal, and any on an element, but not those behind its hull of competing phases."]}}